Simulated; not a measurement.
{"material": "amorphous Si₀.₈Be₀.₂O₁.₈ on 4H-SiC", "family": "amorphous insulators on GaN and silicon carbide", "design": {"channel": "4H-SiC", "host": "Si", "guest": "Be", "share": 0.2, "nitrogen": 0}, "what": "one cell of amorphous Si₀.₈Be₀.₂O₁.₈", "formula": "Be9O81Si36", "method": "Quenched from the melt with the learned potential PET-MAD, which also gave the vibrations, and relaxed with its cell in r²SCAN (our DFT code). The gap with vibrations is from one snapshot, so its difference from the gap at rest is noisy. A gap is at Γ. It passes over one filled level for every 20 anions, and up to as many empty ones that are spread over fewer than ten atoms. The optical permittivity is from r²SCAN in VASP.", "check_against_measurements": {"summary": "Barriers for holes were compared with 18 photoemission values from three groups, mostly of simple oxides on GaN. A change of insulator within one group's values was 0.63 eV off, against 1.03 eV for predicting no change, but among the metal oxides alone it was hardly better than predicting no change. Barriers for electrons failed the same check (1.6 eV off, no better than no change), and oxynitrides, the interface's own dipole and the other properties are unchecked.", "properties": {"barrier for holes": {"bar": "missed, with an error in a change of 0.63 eV, where 0.5 was allowed and predicting no change gives 1.03", "least_change_taken_as_resolved": "0.65 eV"}}, "failed": {"barrier for electrons": "an error in a change of 1.63 eV, against a bar of 0.50 and 1.60 for predicting no change"}}, "known_limit": "Against 12 measured cases on GaN and SiC, ten of this method's conduction edges were within about 0.8 eV, as often high as low. MgO's was about 3 eV too low, and that of an oxide of Al and Ti 1.5 eV too high. So a change in the barrier for electrons between insulators was no better than predicting none.", "caveats": ["By our own rule, a cell is partly crystallised if its cations' strongest Bragg peak is over half a perfect crystal's. Glassy ones have 0.15 to 0.4 of it, and some lie between.", "The hybrid's gaps of these glasses can miss those of real films by about 2 eV either way. Silica's is 9.9 eV against a measured 8.9 (Afanas'ev and Stesmans, 2000), and MgO's barriers on GaN are 2.3 eV for holes and 0.1 for electrons, against a measured 1.2 and 2.8 (Supardan and colleagues, 2019)."], "quench_ps": 13.8, "partly_crystallised": false, "density_g_cm3": 2.211, "optical_permittivity_zz": 2.155, "gap_ev": {"r2scan": 5.539, "hse06": 6.639, "dielectric_dependent_pbe0": 9.616, "dielectric_dependent_pbe0_with_vibrations": 9.217}, "cations": {"Be": {"anions_around": 3.111, "median_bond_angstrom": 1.531}, "Si": {"anions_around": 4.0, "median_bond_angstrom": 1.62}}, "largest_force_left_ev_angstrom": 0.023, "structure_from_learned_potential": {"lattice_angstrom": [[12.178, 0.0, 0.0], [0.0, 12.178, 0.0], [0.0, 0.0, 12.178]], "sites_fractional": [["O", 0.1938, 0.9825, 0.3782], ["Si", 0.9771, 0.3753, 0.9729], ["O", 0.1384, 0.4239, 0.24], ["Si", 0.5844, 0.9206, 0.7278], ["O", 0.1267, 0.3509, 0.6651], ["O", 0.0576, 0.9804, 0.5439], ["O", 0.3738, 0.5455, 0.7606], ["O", 0.7995, 0.7659, 0.3449], ["Be", 0.8447, 0.4718, 0.5149], ["Si", 0.8128, 0.9979, 0.6235], ["O", 0.2655, 0.5525, 0.3551], ["O", 0.6311, 0.2512, 0.6031], ["O", 0.9353, 0.3526, 0.2329], ["O", 0.708, 0.6713, 0.6487], ["O", 0.6218, 0.8108, 0.7888], ["O", 0.1077, 0.6837, 0.0642], ["Si", 0.8878, 0.842, 0.2796], ["O", 0.852, 0.3939, 0.9492], ["Be", 0.1878, 0.9597, 0.0377], ["Si", 0.3032, 0.4998, 0.8645], ["Be", 0.8982, 0.5659, 0.3653], ["Si", 0.491, 0.0782, 0.9156], ["Si", 0.5019, 0.7229, 0.1939], ["Si", 0.1226, 0.6767, 0.9315], ["Si", 0.3902, 0.5991, 0.046], ["Be", 0.4759, 0.1465, 0.1413], ["O", 0.5811, 0.1421, 0.2047], ["Si", 0.0983, 0.7753, 0.1598], ["O", 0.0362, 0.7624, 0.5179], ["Si", 0.6604, 0.3657, 0.6653], ["O", 0.3809, 0.1411, 0.8851], ["O", 0.4067, 0.935, 0.4288], ["O", 0.932, 0.6898, 0.688], ["O", 0.1868, 0.7345, 0.2536], ["Si", 0.5502, 0.1931, 0.5139], ["O", 0.9995, 0.6593, 0.8858], ["O", 0.017, 0.2467, 0.0054], ["O", 0.7819, 0.1105, 0.3046], ["O", 0.5061, 0.6194, 0.1113], ["Si", 0.5001, 0.5342, 0.7264], ["O", 0.8144, 0.4678, 0.3789], ["O", 0.3996, 0.7106, 0.2797], ["O", 0.3727, 0.2115, 0.1594], ["O", 0.3673, 0.7056, 0.9739], ["Si", 0.9105, 0.7226, 0.8139], ["Si", 0.67, 0.7538, 0.374], ["Si", 0.8739, 0.1401, 0.4136], ["Si", 0.523, 0.9365, 0.4964], ["O", 0.0465, 0.3927, 0.8591], ["Si", 0.0692, 0.1454, 0.9415], ["O", 0.7868, 0.6857, 0.8475], ["O", 0.2635, 0.3767, 0.8332], ["O", 0.9221, 0.8544, 0.8321], ["O", 0.1364, 0.4076, 0.4592], ["O", 0.4241, 0.2182, 0.536], ["O", 0.8888, 0.0387, 0.7229], ["O", 0.8535, 0.2682, 0.4134], ["O", 0.1817, 0.788, 0.8914], ["O", 0.825, 0.0846, 0.5212], ["Si", 0.1444, 0.3347, 0.7942], ["O", 0.1802, 0.0822, 0.9891], ["Si", 0.6463, 0.5913, 0.5631], ["Si", 0.2841, 0.6437, 0.2591], ["Si", 0.4029, 0.9324, 0.104], ["O", 0.1682, 0.1799, 0.2404], ["O", 0.6032, 0.2354, 0.3981], ["O", 0.7051, 0.4666, 0.5714], ["O", 0.9751, 0.7733, 0.2121], ["Be", 0.2915, 0.797, 0.9474], ["O", 0.898, 0.5997, 0.4915], ["O", 0.6054, 0.1405, 0.9387], ["O", 0.6555, 0.6416, 0.4426], ["O", 0.8038, 0.2014, 0.8872], ["O", 0.3867, 0.4912, 0.9686], ["O", 0.0205, 0.4575, 0.0682], ["Si", 0.6752, 0.6903, 0.7773], ["O", 0.1994, 0.1525, 0.5117], ["O", 0.468, 0.0394, 0.0505], ["O", 0.5195, 0.5832, 0.6021], ["Si", 0.3226, 0.9963, 0.3462], ["Si", 0.8312, 0.3549, 0.3134], ["O", 0.2979, 0.3308, 0.3368], ["O", 0.5822, 0.601, 0.8097], ["Be", 0.0528, 0.1429, 0.2522], ["O", 0.8634, 0.8847, 0.5743], ["O", 0.3079, 0.9088, 0.0142], ["O", 0.6155, 0.7347, 0.2566], ["O", 0.6909, 0.9817, 0.673], ["O", 0.3475, 0.9684, 0.2192], ["Si", 0.8927, 0.9824, 0.8437], ["Be", 0.2612, 0.144, 0.904], ["O", 0.1956, 0.5709, 0.8932], ["Si", 0.0671, 0.4285, 0.5726], ["Be", 0.3182, 0.1858, 0.4824], ["Si", 0.6601, 0.2029, 0.2852], ["Si", 0.7372, 0.1148, 0.9534], ["O", 0.9488, 0.9094, 0.3779], ["O", 0.9616, 0.0988, 0.1833], ["O", 0.8241, 0.9279, 0.1998], ["Si", 0.8391, 0.0581, 0.1812], ["Si", 0.9779, 0.8797, 0.5052], ["O", 0.119, 0.898, 0.1167], ["O", 0.5692, 0.0603, 0.5017], ["Si", 0.9892, 0.6511, 0.5763], ["O", 0.4888, 0.8367, 0.1244], ["O", 0.0836, 0.5606, 0.5991], ["O", 0.7536, 0.3609, 0.7519], ["O", 0.3447, 0.1303, 0.3568], ["O", 0.7649, 0.1065, 0.0854], ["Be", 0.798, 0.3236, 0.8611], ["Si", 0.209, 0.4313, 0.3514], ["O", 0.0097, 0.1215, 0.3898], ["O", 0.5439, 0.4093, 0.7156], ["O", 0.1507, 0.2018, 0.8397], ["Si", 0.2914, 0.2196, 0.261], ["O", 0.7256, 0.3105, 0.2445], ["O", 0.5045, 0.8959, 0.6225], ["Si", 0.1211, 0.0624, 0.4607], ["Si", 0.0162, 0.4565, 0.2005], ["O", 0.5165, 0.9875, 0.8215], ["O", 0.9893, 0.0475, 0.9082], ["O", 0.6139, 0.8582, 0.4363], ["O", 0.7754, 0.9933, 0.907], ["O", 0.939, 0.4045, 0.5636], ["O", 0.2993, 0.5807, 0.1431], ["O", 0.974, 0.5605, 0.2687]]}, "structure_after_r2scan": {"lattice_angstrom": [[11.934, 0.218, 0.139], [0.218, 12.308, 0.036], [0.139, 0.036, 12.217]], "sites_fractional": [["O", 0.1924, 0.9852, 0.3708], ["Si", 0.9695, 0.3751, 0.9735], ["O", 0.1394, 0.432, 0.2395], ["Si", 0.5797, 0.9234, 0.7268], ["O", 0.1332, 0.3501, 0.6673], ["O", 0.0595, 0.9724, 0.5417], ["O", 0.3684, 0.5469, 0.7628], ["O", 0.8022, 0.7653, 0.3492], ["Be", 0.8461, 0.4691, 0.5171], ["Si", 0.8124, 0.9976, 0.6242], ["O", 0.269, 0.5514, 0.3549], ["O", 0.627, 0.2536, 0.5988], ["O", 0.9399, 0.3503, 0.2431], ["O", 0.707, 0.6694, 0.647], ["O", 0.6106, 0.8097, 0.7837], ["O", 0.1093, 0.6837, 0.0666], ["Si", 0.8875, 0.8431, 0.283], ["O", 0.8428, 0.3956, 0.9458], ["Be", 0.1898, 0.9606, 0.039], ["Si", 0.3039, 0.4968, 0.8689], ["Be", 0.8909, 0.5665, 0.367], ["Si", 0.4933, 0.0818, 0.9181], ["Si", 0.5095, 0.7184, 0.1899], ["Si", 0.1228, 0.6787, 0.9345], ["Si", 0.3985, 0.596, 0.0449], ["Be", 0.4797, 0.1438, 0.1377], ["O", 0.5837, 0.1473, 0.2028], ["Si", 0.101, 0.7755, 0.1601], ["O", 0.0368, 0.7554, 0.5138], ["Si", 0.6596, 0.3636, 0.6627], ["O", 0.3814, 0.1486, 0.8925], ["O", 0.4068, 0.9416, 0.428], ["O", 0.9344, 0.6885, 0.6889], ["O", 0.1896, 0.7336, 0.2533], ["Si", 0.5463, 0.1947, 0.5126], ["O", 0.9977, 0.6649, 0.8903], ["O", 0.0081, 0.2453, 0.0047], ["O", 0.7809, 0.1154, 0.3056], ["O", 0.5166, 0.6158, 0.1074], ["Si", 0.4978, 0.5362, 0.7275], ["O", 0.8108, 0.4677, 0.3837], ["O", 0.4055, 0.7058, 0.2774], ["O", 0.3715, 0.2073, 0.152], ["O", 0.3715, 0.7024, 0.9748], ["Si", 0.9094, 0.7253, 0.8132], ["Si", 0.6695, 0.753, 0.3742], ["Si", 0.8682, 0.1412, 0.4158], ["Si", 0.523, 0.9428, 0.4957], ["O", 0.0442, 0.3932, 0.8612], ["Si", 0.0653, 0.145, 0.9407], ["O", 0.7827, 0.6905, 0.8457], ["O", 0.2657, 0.3758, 0.8378], ["O", 0.9218, 0.8556, 0.8263], ["O", 0.1447, 0.4034, 0.4585], ["O", 0.4161, 0.2156, 0.5372], ["O", 0.8894, 0.0394, 0.7201], ["O", 0.8435, 0.2682, 0.4193], ["O", 0.1835, 0.7865, 0.8931], ["O", 0.8201, 0.0826, 0.5214], ["Si", 0.147, 0.3353, 0.7966], ["O", 0.1781, 0.0822, 0.9916], ["Si", 0.6453, 0.5916, 0.5633], ["Si", 0.2895, 0.6413, 0.2591], ["Si", 0.4082, 0.9297, 0.1005], ["O", 0.165, 0.1893, 0.2416], ["O", 0.5943, 0.2403, 0.3957], ["O", 0.7054, 0.4663, 0.5728], ["O", 0.9752, 0.7736, 0.2121], ["Be", 0.2949, 0.7955, 0.9476], ["O", 0.8959, 0.5967, 0.4942], ["O", 0.6053, 0.1456, 0.9424], ["O", 0.6536, 0.6424, 0.4431], ["O", 0.8073, 0.202, 0.8886], ["O", 0.3936, 0.4893, 0.9676], ["O", 0.0116, 0.4522, 0.0701], ["Si", 0.6708, 0.6909, 0.7749], ["O", 0.1946, 0.1453, 0.5132], ["O", 0.4746, 0.0352, 0.0502], ["O", 0.5159, 0.5858, 0.604], ["Si", 0.324, 0.9998, 0.3417], ["Si", 0.8282, 0.3554, 0.3189], ["O", 0.3051, 0.333, 0.3267], ["O", 0.5797, 0.6013, 0.8087], ["Be", 0.0519, 0.1457, 0.2543], ["O", 0.8638, 0.8834, 0.5763], ["O", 0.3129, 0.9081, 0.0115], ["O", 0.6216, 0.7327, 0.2554], ["O", 0.689, 0.9822, 0.6758], ["O", 0.3522, 0.9685, 0.2162], ["Si", 0.8947, 0.9835, 0.8405], ["Be", 0.2599, 0.1462, 0.909], ["O", 0.1936, 0.5685, 0.9001], ["Si", 0.0725, 0.4247, 0.572], ["Be", 0.313, 0.1808, 0.4818], ["Si", 0.6576, 0.2088, 0.284], ["Si", 0.7397, 0.1177, 0.9559], ["O", 0.9499, 0.9076, 0.3785], ["O", 0.9662, 0.0955, 0.1849], ["O", 0.8216, 0.9317, 0.2064], ["Si", 0.8413, 0.0589, 0.1837], ["Si", 0.9799, 0.875, 0.504], ["O", 0.1213, 0.8962, 0.1163], ["O", 0.5726, 0.0631, 0.4976], ["Si", 0.9887, 0.6474, 0.575], ["O", 0.4946, 0.8312, 0.1198], ["O", 0.0852, 0.555, 0.5973], ["O", 0.7551, 0.3517, 0.7464], ["O", 0.3434, 0.132, 0.3531], ["O", 0.7701, 0.1081, 0.0859], ["Be", 0.7956, 0.3221, 0.8592], ["Si", 0.2133, 0.4328, 0.3479], ["O", 0.0061, 0.1201, 0.3911], ["O", 0.5423, 0.4113, 0.7174], ["O", 0.1516, 0.2031, 0.8423], ["Si", 0.2915, 0.222, 0.2566], ["O", 0.7247, 0.3151, 0.2464], ["O", 0.4995, 0.9068, 0.6222], ["Si", 0.1181, 0.0587, 0.4603], ["Si", 0.0125, 0.4562, 0.202], ["O", 0.517, 0.9929, 0.8237], ["O", 0.9926, 0.0461, 0.9028], ["O", 0.6132, 0.8587, 0.4358], ["O", 0.7764, 0.9967, 0.9082], ["O", 0.9432, 0.4001, 0.5624], ["O", 0.3075, 0.5776, 0.1443], ["O", 0.9628, 0.5609, 0.2653]]}, "run_times": ["r²SCAN and HSE06 on the channel's crystal in our DFT code (8 atoms): 8 s on 16 vCPUs (Intel Xeon).", "melt, quench and vibrations of the glass with PET-MAD, 6 runs (126 atoms): 2,245 to 2,468 s each on 4 vCPUs (AMD EPYC).", "r²SCAN relaxation of the glass in our DFT code, 6 runs (126 atoms): 110 to 371 s each on 16 vCPUs (AMD EPYC).", "levels of the glass in our DFT code, once with HSE06 and twice with dielectric-dependent PBE0, 6 runs (126 atoms): 200 to 376 s each on 16 vCPUs (AMD EPYC, Intel Xeon).", "melt and quench of the insulator on the channel with PET-MAD, 10 runs (292 atoms): 697 to 2,661 s each on 16 vCPUs (AMD EPYC, Intel Xeon).", "r²SCAN relaxation of the stack in our DFT code, 10 runs (388 atoms): 176 to 300 s each on 16 vCPUs (AMD EPYC, Intel Xeon)."]}